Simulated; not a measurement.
{"film": "amorphous In–Zn oxide (In:Zn = 1:1)", "defect": "an oxygen vacancy", "series": "Oxygen vacancies in amorphous In–Zn oxide (In:Zn = 1:1), from site to site", "method": "Plane-wave PAW DFT in our DFT code, at the one k-point (¼, ¼, ¼) and at the film's own fixed lattice. r²SCAN found the structures, with the middle of a smooth cutoff at 330 eV in the searches and then at 540 eV. HSE06, DD-PBE0 and HISS are single points at those structures, at 510 eV. DD-PBE0 has 1/ε∞ = 0.248 of exact exchange, by the film's calculated ε∞, and HISS is a double range-separated hybrid. An even number of electrons was relaxed without spin, and then tested for a lower magnetic state in r²SCAN, but in the hybrids only at saddles with a narrow gap. \"HSE06, relaxed\" is no single point, but has each structure converged again in HSE06. At each charge DFT relaxed starting structures about the site, and for a full shell that stayed there a learned potential proposed more. The lowest form at the site was taken, which needn't be the lowest in the cell. Where hops were searched, it then settled, step by step, into any lower minimum that it reaches with its electrons kept, either over less than 0.2 eV or, if that minimum is no hop away, by a way no higher than its lowest hop. Values are for the settled form unless they say otherwise. A vacancy lies at that O site of the perfect film which is left over when all O are matched to those by the least movement, so it can move while trapped electrons stay on some of the same metals. An ionised one often settles at another site, and its main level then includes that move. Annealing, which wasn't done, would let an ionised one find lower sites and the glass close up further about it, and so raise its levels. A formation energy has the Fermi level at the conduction edge, counts O from ½O₂ and H from ½H₂ at rest, and has Kumagai and Oba's correction for a charge's images. A level (q/q′) is the Fermi level at which those charges tie. Levels are counted from the same method's conduction edge in the perfect cell, with its atoms at rest, so a negative one is in the gap and a positive one in the band. That edge is at Γ, from a 2×2×2 mesh. Electrons that spread over more than a quarter of the atoms are the band's, and give no value. Atoms' shares and charges, lengths and harmonic wavenumbers are r²SCAN's. A free energy adds the ideal gas and three modes for each atom that comes or goes, and no other change in the film's vibrations or edges. To see whether the glass itself had relaxed, each full shell's form was undone, with any missing O put back in the best of up to 25 holes. A form one hop away wasn't, and may include such a gain. It's the end of one of the lowest few hops, and others may end lower. In, Ga and Zn count as bonded to O within 2.65, 2.35 and 2.5 Å, and to H within 2.45, 2.2 and 2.25. A bond to O is broken or made if it passes that by 0.15 Å on both sides. Coordinates are in Å from the O, the vacant site, the H or the middle of two H.", "film's_making": "The film is modelled by 7 cubic, periodic and stoichiometric cells of 162 atoms, with no surface and no hydrogen of their own. A learned potential cooled each from a melt, at 10 K/ps from 1,900 to 700 K, at no pressure. 5 more of this film's cells were dropped for beginning to crystallise. r²SCAN relaxed the cells to zero pressure, though a cube keeps a shear stress of about 1 GPa, and aged them: it put a vacancy (neutral, and +2) or a proton at each O, or a hydride beside each metal atom, relaxed, undid that and relaxed again, and kept any form that was over 0.04 eV lower with no O–O or metal–metal bond. A wider search can still find lower ones. A sputtered or ALD film isn't made so, and its structure may differ.", "known_errors": "At 34 sites r²SCAN's search was repeated with twice the effort and another seed. Of their 60 forms, 49 kept their energy within 0.05 eV. Seven came out lower, by up to 0.4 eV (about 30% of r²SCAN's gap), and four higher, by up to 0.75. Forms in five compositions were relaxed again in cells eight times as large, in r²SCAN at the lower cutoff and with no new search. Some bare vacancies then gave their electrons to the band, and fell by 0.4 to 1.5 eV (30% of r²SCAN's gap or more), so the small cell can hold forms that a film wouldn't. They were all three neutral ones whose filled level lay within 0.3 eV of the conduction edge, three of 13 from there to 0.7, and seven of nine at +1 within 0.6, but none of 13 deeper forms. With electrons kept at the defect, 39 levels moved by 0.05 eV (root mean square; 4% of that gap), and 81 formation energies by 0.06, but 20 others, in which more than five atoms move over 0.5 Å, by 0.18 (15%). At the same structures, 16 r²SCAN levels differed in VASP by 0.04 eV, and 40 formation energies by 0.07 (root mean squares; 3 and 5% of the gap). From each method's conduction edge, 29 levels lay on average 0.57 eV higher in r²SCAN than in the RPA with G₀W₀'s edge, and 0.40 higher in HSE06 (19 and 14% of G₀W₀'s gap). DD-PBE0's and HISS's differed from the RPA's by 2 and 5% of it (root mean squares), though their gaps are 17% wider. Where the ionised vacancy barely stays at its site, how far it settles depends on the search. ", "lab_check": "We found no measured thermodynamic level or formation energy of this defect in an amorphous film, so those and their trends with composition are unchecked. In crystalline ZnO, each method makes the vacancy deep, with no stable +1 charge, as is observed. Its filled level's depth there was 32% (1.0 eV) less than its absorption peak's energy in HSE06, which misses our bar of 0.8 eV, and 9 to 11% less in DD-PBE0 and HISS. With no bar set, 53 neutral vacancies' filled levels in amorphous InGaZnO₄ were compared with the mean optical depths of states in two sorts of transistor, which were put down to vacancies only by comparison with DFT. On average HSE06's were 17 and 31% too shallow, DD-PBE0's 36 and 13% too deep, and HISS's within 15%. HSE06's gap of amorphous InGaZnO₄ is 21% under measured ones, and DD-PBE0's and HISS's are 8 to 9% over.", "cell": {"atoms": "In36 Zn36 O90", "side_Å": 12.78, "film's_density_g/cm³": 6.32}, "site": "cell 6, site 132 (InZn3), an O that was chosen at random, apart from its cell's others", "that_O_in_the_perfect_film": {"its_metals_(and_how_many_O_each_has)": "Zn at 2.04 Å (4 O), Zn at 2.08 Å (4 O), Zn at 2.11 Å (5 O), In at 2.14 Å (6 O)", "Bader_charge_e": -1.3, "electron's_potential_energy_over_the_mean_at_O_eV": -0.16, "atoms_within_3.5_Å_xyz": "O 0.00 0.00 0.00; Zn -1.96 0.37 -0.42; Zn 0.22 0.96 -1.83; Zn 0.29 1.81 1.04; In -0.14 -1.72 1.26; O 0.49 2.60 -0.85; In 2.78 -0.07 0.52; O -1.78 1.21 -2.21; O 1.94 -1.04 2.17; O -1.15 -2.86 -0.32; O -2.21 -1.38 1.80; O 2.29 1.87 1.14; O -0.24 1.31 2.90; O -2.60 1.63 0.94"}, "cell's_gap_eV": {"r²SCAN": 0.87, "HSE06": 1.94, "DD-PBE0": 2.61, "HISS": 2.83, "HSE06, relaxed": 2.01}, "calculated_static_permittivity_in_the_correction": 14.6, "charges": [{"charge": "+2", "starting_structures": "26, of which 4 went to another place or bonding", "has_settled_at_another_O_site": {"its_metals_(and_how_many_O_each_has)": "Zn at 1.95 Å (4 O), Zn at 2.00 Å (5 O), In at 2.20 Å (6 O), In at 2.35 Å (6 O)", "Bader_charge_e": -1.29, "electron's_potential_energy_over_the_mean_at_O_eV": 0.26}, "from_the_chosen_site_Å": 3.1, "film's_change": {"furthest_move": "O by 3.04 Å", "move_over_0.5_Å": "2 O and 1 Zn", "bonds_broken": "2 In–O and 3 Zn–O", "bonds_made": "1 In–O and 5 Zn–O"}, "atoms_within_3.5_Å_xyz": "O 1.43 -0.51 0.54; Zn -0.07 -1.63 1.29; Zn 1.07 -1.07 -1.62; In 1.05 1.25 1.65; O -1.00 1.13 2.03; O -0.55 -2.17 -1.67; In -2.60 0.59 0.86; O -2.11 -1.48 1.26; O 1.06 2.84 0.28; O -3.05 -0.29 -1.11; In -1.70 -0.69 -2.72; O 0.40 -0.12 -3.27; Zn -0.88 3.27 -0.10", "formation_energy_eV": {"r²SCAN": 2.36, "HSE06": 2.48, "DD-PBE0": 3.09, "HISS": 3.51, "HSE06, relaxed": 2.55}, "of_which_the_images'_correction_in_r²SCAN_eV": 0.46, "formation_energy_at_the_chosen_site,_before_it_settles_eV": {"r²SCAN": 3.49, "HSE06": 3.65, "DD-PBE0": 4.27, "HISS": 4.8, "HSE06, relaxed": 3.73}}, {"charge": "+1", "starting_structures": "2, of which 2 gave electrons to the conduction band", "no_form": "r²SCAN found none here, and the hybrids weren't tried."}, {"charge": "0", "starting_structures": "38", "trapped_electrons": {"of_the_highest_filled_level": "In with 5 O has 21% (and gains 0.72 e), Zn with 3 O has 10% (and gains 0.27 e)", "closest_of_those_metals": "In–Zn at 2.95 Å, against 3.25 in the perfect film"}, "film's_change": {"furthest_move": "Zn by 0.30 Å"}, "atoms_within_3.5_Å_xyz": "In -0.22 -1.55 1.11; Zn -1.92 0.33 -0.40; Zn 0.31 1.95 1.17; Zn 0.13 1.16 -2.04; O 0.45 2.50 -0.74; In 2.85 -0.09 0.59; O -1.82 1.21 -2.17; O -1.23 -2.88 -0.37; O -2.55 1.61 0.94; O 2.29 1.86 1.17; O 2.06 -1.01 2.26; O -0.24 1.33 2.94; O -2.30 -1.44 1.80", "trapped_electrons'_Kohn–Sham_level_eV": {"r²SCAN": -0.24, "HSE06": -0.71, "DD-PBE0": -1.33, "HISS": -1.13, "HSE06, relaxed": -0.81}, "formation_energy_eV": {"r²SCAN": 3.95, "HSE06": 3.76, "DD-PBE0": 3.78, "HISS": 4.19, "HSE06, relaxed": 3.76}}], "level_(+2/0)_from_the_conduction_edge_eV": {"r²SCAN": 0.8, "HSE06": 0.64, "DD-PBE0": 0.34, "HISS": 0.34, "HSE06, relaxed": 0.61}, "stable_charge_at_the_conduction_edge,_before_any_hop": {"r²SCAN": "+2", "HSE06": "+2", "DD-PBE0": "+2", "HISS": "+2", "HSE06, relaxed": "+2"}, "those_methods_agree_on_it": true, "levels_with_every_charge_at_the_chosen_site_eV": {"(+2/0)": {"r²SCAN": 0.23, "HSE06": 0.05, "DD-PBE0": -0.25, "HISS": -0.31, "HSE06, relaxed": 0.01}}, "notes": ["At charge 0, in r²SCAN, the highest filled level lies over the conduction edge or within 0.3 eV of it, so in a larger cell the band may take its electrons."], "note_on_the_runs": "A run of rough relaxations has up to four, with the time of all and the steps of the longest.", "run_times": ["rough r²SCAN relaxations of a search, in our DFT code, 24 runs (161 to 162 atoms): 49 to 422 s each on 8 vCPUs (AMD EPYC, Intel Xeon).", "relaxations with a learned potential, and not DFT, 2 runs (161 atoms): 5 to 6 s each on one shared H100.", "r²SCAN relaxation and single point, in our DFT code, 4 runs (161 to 162 atoms): 141 to 282 s each on 8 vCPUs (AMD EPYC, Intel Xeon).", "single points in HSE06, DD-PBE0, HISS, with the search for lower states, in our DFT code, 4 runs (161 to 162 atoms): 35 to 51 s each on one H200.", "HSE06 relaxation and single point, in our DFT code, 4 runs (161 to 162 atoms): 18 to 25 s each on one H200.", "the molecule O₂ in each method, in our DFT code (2 atoms): 44 s on one H200.", "r²SCAN force constants by finite differences, in our DFT code (162 atoms): 151 s on 8 vCPUs (AMD EPYC).", "single points in r²SCAN, HSE06, DD-PBE0, HISS, with the search for lower states, in our DFT code (162 atoms): 113 s on one H200.", "single points in HSE06, with the search for lower states, in our DFT code (162 atoms): 34 s on one H200."]}